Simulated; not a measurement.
{"formula": "Ba2YInSe5", "space_group": "Cmc2_1", "property": "relaxed structure and ground state", "method": {"name": "r²SCANh", "program": "dft", "in_general": "The crystal is relaxed with density functional theory in a plane-wave PAW code, using r²SCANh, a hybrid of r²SCAN with a tenth of exact exchange, with spin. DFT starts from a learned potential's guess (PET-MAD or PET-OMat) where that lies near the starting structure, and from the starting structure too where the guess goes far. A few collinear magnetic orders are tried wherever a moment survives, and the relaxation keeps the starting symmetry unless such an order lowers it. All this is at 0 K, for perfectly ordered crystals, without zero-point energy, spin–orbit coupling, a Hubbard U or long-range dispersion forces. Here r²SCAN relaxes each crystal first and searches its magnetic orders. r²SCANh then relaxes it again on a coarser k-mesh, and its energy is corrected to the usual mesh by the change that r²SCAN shows between the two. That leaves an error of about 2 meV per atom in an insulator, and up to 20 in a metal. Where both functionals give a crystal no moments and a gap of over 0.15 eV, and r²SCAN shows that the coarser mesh displaces its structure, that is corrected in the same way."}, "structure": {"cell": {"a": 4.283, "b": 18.996, "c": 13.431}, "sites": [["Ba", "4a", 0, 0.1175, 0], ["Ba", "4a", 0, 0.132, 0.3659], ["Y", "4a", 0, 0.2104, 0.6613], ["In", "4a", 0, 0.446, 0.2448], ["Se", "4a", 0, 0.0504, 0.633], ["Se", "4a", 0, 0.2909, 0.0221], ["Se", "4a", 0, 0.3126, 0.3095], ["Se", "4a", 0, 0.3551, 0.6799], ["Se", "4a", 0, 0.4958, 0.9132]], "relaxed_in": "r²SCANh", "starting_structure": "a measured one from the Crystallography Open Database", "before_relaxation": {"space_group": "Cmc2_1", "cell": {"a": 4.252, "b": 18.74, "c": 13.271}, "sites": [["Ba", "4a", 0, 0.1171, 0], ["Ba", "4a", 0, 0.1325, 0.3682], ["Y", "4a", 0, 0.211, 0.6635], ["In", "4a", 0, 0.4481, 0.2447], ["Se", "4a", 0, 0.0502, 0.6319], ["Se", "4a", 0, 0.291, 0.0235], ["Se", "4a", 0, 0.313, 0.3119], ["Se", "4a", 0, 0.357, 0.6816], ["Se", "4a", 0, 0.4951, 0.9156]]}}, "values": {"volume_Å3_per_atom": 30.36, "density_g_per_cm3": 5.31, "formation_energy_eV_per_atom": -1.981, "band_gap_eV": 2.2, "least_direct_gap_eV": 2.2, "magnetic_order": "none"}, "measured": ["Measured at 153 K: a = 4.252 Å, b = 18.740 Å and c = 13.271 Å (Yin et al., Inorganic Chemistry, 2012; COD 4329518). The relaxed volume is 3.3% larger. In the measured cell, the relaxed fractional coordinates put every atom within 0.05 Å of its measured place."], "notes_on_the_results": {"notes": ["Relaxed Ba₂YInSe₅: space group Cmc2_1, 18 atoms in the primitive cell, 30.36 Å³ per atom, 5.31 g/cm³", "Neighbours: Ba1 and Ba2 have 8 Se at 3.27 to 3.91 Å [more Se from 4.67 Å]. Y has 6 Se at 2.76 to 3.06 Å [YSe₆ octahedron, uneven bonds, angles 84 to 98°]. In has 4 Se (1 at 2.52, 2 at 2.62 and 1 at 2.68 Å) [InSe₄, with angles of 97, 102, 110 and 120°]. Se1 has 2 In at 2.62 Å (110° apart), 1 Y at 3.06 Å and 2 Ba at 3.66 and 3.91 Å. Se2 has 2 Y at 2.84 Å (98° apart) and 3 Ba (1 at 3.31 and 2 at 3.34 Å). Se3 has 1 In at 2.68 Å, 2 Y at 2.96 Å and 3 Ba (1 at 3.51 and 2 at 3.59 Å). Se4 has 1 Y at 2.76 Å and 4 Ba (2 at 3.27 and 2 at 3.30 Å). Se5 has 1 In at 2.52 Å and 4 Ba (2 at 3.30 and 2 at 3.36 Å). The shortest Y–In distance is 3.83 Å.", "Formation energy: −1.981 eV per atom, from bcc Ba (space group Im-3m), hcp Y (space group P6_3/mmc, ferromagnetic in the lowest state that our search found in r²SCANh, unlike the real metal; the moments lower it by about 75 meV per atom), tetragonal In (space group I4/mmm) and trigonal Se (space group P3_121).", "Magnetism: no moments.", "r²SCAN had relaxed the crystal to 30.42 Å³ per atom.", "Band gap (r²SCANh): 2.20 eV, direct, at Γ. On this structure r²SCAN's gap is 1.66 eV, and direct."]}, "run_times": {"this_calculation": ["r²SCAN single point, 4 runs (18 atoms): from 33 s (10 k-points) to 1.9 min (80 k-points) on 4 vCPUs (AMD EPYC), summing to 4.3 min.", "r²SCAN relaxation (18 atoms, 20 k-points, 6 steps): 21 s on 16 vCPUs (AMD EPYC).", "r²SCANh relaxation (18 atoms, 10 k-points, 6 steps): 2.0 min on 16 vCPUs (Intel Xeon).", "r²SCAN single point with band energies (18 atoms, 20 k-points, bands at 54 k-points): 27 s on 16 vCPUs (AMD EPYC).", "r²SCAN single point with band energies (18 atoms, 20 k-points, bands at 5 k-points): 43 s on 4 vCPUs (AMD EPYC).", "r²SCANh single point (18 atoms, 20 k-points): 53 s on 32 vCPUs (AMD EPYC).", "Together these used 94 vCPU-minutes."]}}